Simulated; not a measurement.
{"formula": "K2BiPuSe4", "space_group": "P2/m", "property": "orbital make-up of the electronic states", "method": {"name": "r²SCAN+rVV10, with Löwdin's projections of the states", "program": "our DFT code", "known_error": "In our tests on 61 crystals, our DFT code and VASP agreed within 0.05 eV on a centre and 1 point on a share nine times in ten, but another choice of orbitals often changes a share by 10 to 60% of itself, and typically moves a centre by 0.1 eV, or by 0.3 for an early metal's d and 0.7 for a metal's p."}, "notes": ["Our DFT code projects the states on free atoms' orbitals, made orthogonal by Löwdin's method, and our own script averages over energy, so counts and shares are approximate.", "A shell's centre is the mean energy of the middle 80% of its filled states, over all its element's atoms, and its marks are the means around their 10% and 90% points. Its count includes its share of the bonds, so a formally empty shell has one too.", "Energies are from the valence-band top, and states are counted down to −12 eV, or −17 for K 3p, Bi 6s, Bi 6p, Pu 6d and Se 4p. A shell may have gaps between its marks, so its centre is a mean and needn't be a level. Weight in a distant band can pull a mark far out, and the centre too.", "In reality the 5f states of Pu are much changed by spin–orbit coupling and by correlation, which are left out, so their figures are only a rough guide.", "The shares of the highest filled and the lowest empty state are means over any states that are degenerate with them. Those within 0.3 eV can differ, since a flatter band nearby can outweigh that state.", "The rest of the states lies in shells that aren't named, such as most elements' outer s, or in no orbital, as between the atoms. Most metals' empty p shells aren't projected on, so their neighbours' counts and shares take in part of that weight.", "The d shell of Pu is wide enough to take in part of the neighbours' states, so its weight in the filled states can be too high.", "These states are calculated without spin–orbit coupling, which would split Bi 6p and Se 4p, and could mix or swap the make-up of the band edges.", "The remaining notes are on the crystal's structure and ground state.", "A partly filled 5f shell has several states in r²SCAN, and a calculation can end in one that is up to 0.1 eV per atom above the lowest, with another gap and another ranking of the magnetic orders.", "r²SCAN puts the filled 5f levels of plutonium too high and the empty ones too low, so the real gap may be much wider than r²SCAN's.", "The ground state's two gaps alone don't show whether spin–orbit coupling has inverted the bands.", "With spin–orbit coupling a gap in r²SCAN+rVV10 is usually too narrow, unless the bands are inverted, so it needn't be nearer the real one than the gap without.", "r²SCAN+rVV10 can choose the wrong magnetic order, or give one to a crystal that really has none."], "caution": "The crystal's structure or ground state is in some doubt; see the notes after the results.", "structure": {"cell": {"a": 7.435, "b": 4.273, "c": 7.954, "beta": 108.15}, "sites": [["K", "1a", 0, 0, 0], ["K", "1e", 0.5, 0.5, 0], ["Bi", "1f", 0, 0.5, 0.5], ["Pu", "1g", 0.5, 0, 0.5], ["Se", "2m", 0.2394, 0, 0.7155], ["Se", "2n", 0.2647, 0.5, 0.2891]], "relaxed_in": "r²SCAN+rVV10", "starting_structure": "a calculated one from the Alexandria database"}, "values": {"filled_shells": {"K 3p": {"electrons_per_atom": 6.0, "centre_eV": -14.03, "lower_mark_eV": -14.2, "upper_mark_eV": -13.7}, "Bi 6s": {"electrons_per_atom": 2.0, "centre_eV": -10.49, "lower_mark_eV": -13.5, "upper_mark_eV": -3.6}, "Bi 6p": {"electrons_per_atom": 2.2, "centre_eV": null, "lower_mark_eV": null, "upper_mark_eV": -2.9}, "Pu 6d": {"electrons_per_atom": 2.0, "centre_eV": null, "lower_mark_eV": null, "upper_mark_eV": -1.8}, "Pu 5f": {"electrons_per_atom": 5.3, "centre_eV": -0.6, "lower_mark_eV": -1.9, "upper_mark_eV": 0.0}, "Se 4p": {"electrons_per_atom": 4.8, "centre_eV": -2.36, "lower_mark_eV": -3.9, "upper_mark_eV": -1.4}}, "shares_within_0.3_eV_of_the_valence_band_top_percent": {"Pu 5f": 93, "Se 4p": 5, "the rest": 1}, "shares_within_0.3_eV_of_the_conduction_band_bottom_percent": {"Pu 5f": 88, "Se 4p": 7, "Pu 6d": 2, "Bi 6p": 1, "the rest": 2}, "shares_of_the_highest_filled_state_percent": {"Pu 5f": 86, "Se 4p": 12, "Bi 6s": 1, "the rest": 1}, "shares_of_the_lowest_empty_state_percent": {"Pu 5f": 87, "Se 4p": 6, "Bi 6p": 5, "the rest": 3}, "other_spins_edge_below_the_valence_band_top_eV": 1.03, "other_spins_edge_above_the_conduction_band_bottom_eV": 0.37, "top_and_bottom_have_opposite_spins": false}, "ground_state": {"method": "r²SCAN+rVV10", "program": "our DFT code", "energy_above_hull_meV_per_atom": 0, "magnetic_order": "ferromagnetic", "kind_of_order_is_decided_in_this_method": false}, "notes_on_the_results": {"notes": ["Part of Bi 6p lies far down, among the s bands, which pull its lower mark down to −10.2 eV, and can pull its centre too, which comes out at −4.20 eV, so neither is given as a value.", "Part of Pu 6d lies far down, among the s bands, which pull its lower mark down to −12.7 eV, and can pull its centre too, which comes out at −4.58 eV, so neither is given as a value.", "The highest energy at which K 3p holds most of the states is −13.84 eV, with no empty range between that and the next filled states.", "The remaining notes are on the crystal's structure and ground state.", "The ground state's moments on plutonium are the spins alone, without the orbital moments that spin–orbit coupling brings. The real moments on plutonium, and their order, may be quite different, or they may vanish.", "The magnetic order is undecided, since the lowest states are too close to rank with confidence.", "The magnetic order is in doubt, since the runs that ranked the orders may have filled the orbitals differently."]}, "run_times": {"this_property": ["Our DFT code, r²SCAN+rVV10 single point with density of states (8 atoms, 112 k-points, 832-point k-mesh for the density of states, spin-polarised): 2.7 min on 16 vCPUs (Intel Xeon)."]}}